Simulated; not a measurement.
{"formula": "GaHf2Te4", "space_group": "C2/m", "property": "relaxed structure and formation energy", "method": {"name": "r²SCAN+rVV10", "program": "dft"}, "notes": ["A learned potential took the relaxation's first steps, and DFT finished it. No distortion of lower symmetry was looked for, except any that an order of spins or orbitals brings, so the crystal may be unstable against one.", "The values with spin–orbit coupling rest on a further run, with no atom moved. All the others leave it out.", "The hull is built from a list of measured and predicted phases of these elements, in the same method. Most of those were relaxed by a learned potential and then loosely by DFT, which in a few left the potential's cell as it was.", "In our tests the cohesive energies of 22 transition metals missed by 0.4 eV per atom on average, and a compound carries its elements' errors in proportion.", "The states at the Fermi level are averaged over about 0.1 eV.", "A label such as Te1 counts that element's sites, in the structure's order.", "Our list of phases has no other structure of this formula, so none was compared."], "values": {"formation_energy_eV_per_atom": -0.723, "energy_above_hull_meV_per_atom": 131, "cohesive_energy_eV_per_atom": 4.5, "band_gap_eV": 0.0, "states_at_fermi_level_per_eV_per_atom": 0.35, "unenhanced_sommerfeld_coefficient_mJ_per_K2_per_mol_of_atoms": 0.82, "density_g_per_cm3": 7.3, "volume_Å3_per_atom": 30.44, "magnetic_order": "none", "formation_energy_with_spin_orbit_eV_per_atom": -0.715, "band_gap_with_spin_orbit_eV": 0.0, "states_at_fermi_level_with_spin_orbit_per_eV_per_atom": 0.36, "dimensions_of_bonding": 3, "is_polar": false, "nearest_neighbours_Å": {"Hf–Te": 2.87, "Ga–Te": 3.14}, "neighbours": {"Ga": "6 Te (2 at 3.14 and 4 at 3.15 Å) [GaTe₆ octahedron, angles 78 to 102°]", "Hf": "6 Te at 2.87 to 2.92 Å [HfTe₆ octahedron, angles 86 to 96°]", "Te1": "3 Hf (2 at 2.87 and 1 at 2.90 Å) and 1 Ga at 3.14 Å", "Te2": "3 Hf (1 at 2.89 and 2 at 2.92 Å) and 2 Ga at 3.15 Å"}, "shortest_distances_of_other_pairs_Å": {"Hf–Hf": 3.88, "Ga–Hf": 3.94, "Ga–Ga": 3.97}, "lowest_mixture_of_other_formulas": [{"formula": "HfTe2", "space_group": "P-3m1", "share_of_atoms": 0.771, "formation_energy_eV_per_atom": -0.981, "structure_is_from": "the Materials Project"}, {"formula": "HfGa3", "space_group": "I4/mmm", "share_of_atoms": 0.114, "formation_energy_eV_per_atom": -0.437, "structure_is_from": "the Materials Project"}, {"formula": "GaTe", "space_group": "C2/m", "share_of_atoms": 0.114, "formation_energy_eV_per_atom": -0.416, "structure_is_from": "the Materials Project"}], "energy_above_that_mixture_meV_per_atom": 131}, "structure": {"cell": {"a": 17.016, "b": 3.965, "c": 6.877, "beta": 113.32}, "sites": [["Ga", "2a", 0, 0, 0], ["Hf", "4i", 0.2524, 0, 0.2602], ["Te", "4i", 0.1347, 0, 0.4708], ["Te", "4i", 0.3605, 0, 0.0259]], "relaxed_in": "r²SCAN+rVV10", "before_relaxation": {"source": "a calculated one from the Alexandria database", "space_group": "C2/m", "cell": {"a": 17.512, "b": 3.979, "c": 6.901, "beta": 112.83}, "sites": [["Ga", "2a", 0, 0, 0], ["Hf", "4i", 0.2515, 0, 0.2596], ["Te", "4i", 0.1376, 0, 0.4733], ["Te", "4i", 0.3581, 0, 0.0238]]}}, "notes_on_the_results": {"notes": ["Through its 6 Te, Ga shares faces with 2 Hf, edges with 2 Ga, and corners with 12 Hf. Through its 6 Te, Hf shares a face with 1 Ga, edges with 6 Hf, and corners with 6 Ga.", "The formation energy is relative to α-Ga, hcp Hf and trigonal Te.", "No lower state came from starting with parallel or opposed spins."], "on_the_method": {"known_error": "On compounds with a large volume per atom in our tests, it missed measured formation enthalpies by 0.06 eV per atom and volumes by 1.7% on average. Its competing phases and elements may have used any of our builds. Put on one zero, their energies agreed within 0.13 meV per atom in nine of ten, but about one magnetic run in fifty ended in another state."}}, "run_times": {"relaxation_and_ground_state": ["The learned potential PET-MAD, first guess at the structure, which DFT may not use (7 atoms): 9 s on 4 vCPUs (AMD EPYC).", "r²SCAN+rVV10 single point, 4 runs (7 atoms): from 15 s (135 k-points, light settings) to 18 s (48 k-points, spin-polarised) on 4 vCPUs (AMD EPYC), summing to 67 s.", "r²SCAN+rVV10 single point, 8 runs (spin-polarised, light settings): from 8 s (7 atoms, 135 k-points) to 19 s (14 atoms, 96 k-points) on 16 vCPUs (AMD EPYC), summing to 1.7 min.", "r²SCAN+rVV10 relaxation, 2 runs (7 atoms): 19 s (200 k-points, 6 steps) and 31 s (450 k-points, 5 steps) on 16 vCPUs.", "r²SCAN+rVV10 single point with band energies (7 atoms, 240 k-points, bands at 296 k-points): 13 s on 16 vCPUs (AMD EPYC).", "r²SCAN+rVV10 single point with density of states (7 atoms, 135 k-points, 1,080-point k-mesh for the density of states): 8 s on 16 vCPUs (AMD EPYC).", "r²SCAN+rVV10+SOC single point with density of states (7 atoms, 135 k-points, 1,080-point k-mesh for the density of states): 2.1 min on 16 vCPUs (AMD EPYC).", "Together these used 84 vCPU-minutes."]}}